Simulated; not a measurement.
{"formula": "Ge0.486Sr0.514Te", "space_group": "Fm-3m", "property": "random alloy", "of": {"alloy": "Ge1-xSrxTe", "x": 0.514}, "method": {"name": "r²SCAN+rVV10 on a special quasirandom cell of 70 atoms, at 0 K and without the entropy of mixing; the gap is HSE06's without spin–orbit coupling, self-consistent on one k-point, plus what a dense mesh adds in the end members, and with degenerate band edges averaged", "program": "The DFT code, and icet 4.0 for the arrangement", "known_error": "We have no test on such alloys, and in our tests on seven alloys with a gap and no moments, whose interaction parameters were between 0 and 0.25 eV, those lay 0.03 eV from measured or fitted values on average, usually above."}, "notes": ["The distances are means over each shared site's 6 nearest atoms.", "Our list of phases has no other structure of this formula, so none was compared."], "caution": "Some of these results are doubtful; see the notes after them.", "structure": {"cell": {"a": 6.425}, "sites": [[{"Ge": 0.486, "Sr": 0.514}, "4a", 0, 0, 0], ["Te", "4b", 0.5, 0.5, 0.5]], "relaxed_in": "r²SCAN+rVV10", "starting_structure": "one between the relaxed GeTe and SrTe, both begun in the structure of GeTe, which is a calculated one from the Materials Project"}, "values": {"band_gap_eV": null, "end_members_gaps_in_this_structure_eV": {"GeTe": 0.42, "SrTe": 2.44}, "mixing_energy_meV_per_atom": 79.0, "interaction_parameter_eV_per_shared_site": 0.632, "formation_energy_eV_per_atom": -0.98, "density_g_per_cm3": 5.21, "volume_Å3_per_atom": 33.15, "volume_above_vegards_law_percent": 5.3, "mean_nearest_neighbour_distances_Å": {"Ge–Te": 3.15, "Sr–Te": 3.29}}, "ground_state": {"method": "r²SCAN+rVV10", "program": "dft", "energy_above_hull_meV_per_atom": 103}, "notes_on_the_results": {"notes": ["Its gap in HSE06 has no value. Taken as they stand, this cell's levels give 2.20 eV, but that is 0.7 eV above the line between the end members' gaps, which may come from a distortion that they weren't free to make, or from so small a cell's lack of the clusters that would narrow it.", "By a learned potential, GeTe would distort in this structure and gain 23 meV per atom. Its energy and volume leave that out, while the alloy's cell was free to distort, so the mixing energy may be too low, and the departure from Vegard's law may be the distortion's.", "Among measured and predicted phases the hull is of SrTe (Fm-3m) and GeTe (R-3m), and lies 24 meV per atom below the end members in this structure, from which the mixing energy is taken.", "The structure is the supercell's average, in GeTe's symmetry, and the atoms lie up to 0.52 Å from its sites. A learned potential took the relaxation's first steps, and DFT finished it.", "The formation energy is relative to diamond Ge, fcc Sr (ferromagnetic in r²SCAN+rVV10, unlike the real metal; the moments lower it by about 8 meV per atom) and trigonal Te."]}, "run_times": {"this_property": ["r²SCAN+rVV10 single point, 7 runs (2 atoms): from 3 s (6×6×6 k-mesh, spin-polarised) to 6 s (280 k-points) on 4 vCPUs (AMD EPYC), summing to 34 s.", "r²SCAN+rVV10 relaxation, 5 runs (2 atoms): from 3 s (7×7×7 k-mesh, 4 steps) to 7 s (4×4×4 k-mesh, 6 steps) on 4 vCPUs (AMD EPYC), summing to 26 s.", "r²SCAN+rVV10 relaxation (70 atoms, 2×2×2 k-mesh, 5 steps): 1.9 min on 16 vCPUs (AMD EPYC).", "r²SCAN+rVV10 single point with band energies, 11 runs (2 atoms): from 2 s (432 k-points, bands at 34 k-points) to 6 s (5×5×5 k-mesh, bands at 47 k-points) on 4 vCPUs (AMD EPYC), summing to 39 s.", "r²SCAN+rVV10 single point with band energies (70 atoms, 1 k-point, bands at 34 k-points): 4.4 min on 16 vCPUs (AMD EPYC).", "r²SCAN+rVV10+SOC single point with band energies, 3 runs (2 atoms): from 5 s to 6 s (both of those: 35 k-points, bands at 7 k-points) on 4 vCPUs (AMD EPYC), summing to 17 s.", "r²SCAN+rVV10+SOC single point with band energies (70 atoms, 1 k-point, bands at 2 k-points): 2.2 min on 16 vCPUs (AMD EPYC).", "The learned potential PET-MAD, first guess at the structure, which DFT may not use (2 atoms): 12 s on 4 vCPUs (AMD EPYC).", "The learned potential PET-MAD, relaxations of the shaken end members, with the choice of their supercell (70 atoms): 57 s on 4 vCPUs (AMD EPYC).", "HSE06 single point with band energies, 4 runs (2 atoms, bands at 7 k-points): from 7 s (5×5×5 k-mesh) to 10 s (7×7×7 k-mesh) on 16 vCPUs (AMD EPYC), summing to 33 s.", "icet and the learned potential PET-MAD, search for a special quasirandom structure, and its relaxation to start DFT from (70 atoms): 98 s on 4 vCPUs (AMD EPYC).", "HSE06 single point with unfolded bands (70 atoms, 1 k-point, bands at 5 k-points): 27 min on 32 vCPUs (AMD EPYC).", "Together these used 17 vCPU-hours.", "Of these, the runs added for a random alloy's supercell (methods run: r²SCAN+rVV10, a learned potential, HSE06, r²SCAN+rVV10+SOC) used 17 vCPU-hours.", "A calculation may also rest on runs that weren't added for it.", "Its runs, timed or not, include those on its pure end members."]}}